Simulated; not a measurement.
{"formula": "Hf5MnCo4", "space_group": "P4/mmm", "property": "orbital make-up of the electronic states", "method": {"name": "r²SCAN, with Löwdin's projections of the states", "program": "our DFT code", "known_error": "In our tests on 61 crystals, our DFT code and VASP agreed within 0.05 eV on a centre and 1 point on a share nine times in ten, but another choice of orbitals often changes a share by 10 to 60% of itself, and typically moves a centre by 0.1 eV, or by 0.3 for an early metal's d and 0.7 for a metal's p."}, "notes": ["Our DFT code projects the states on free atoms' orbitals, made orthogonal by Löwdin's method, and our own script averages over energy, so counts and shares are approximate.", "A shell's centre is the mean energy of the middle 80% of its filled states, over all its element's atoms, and its marks are the means around their 10% and 90% points. Its count includes its share of the bonds, so a formally empty shell has one too.", "Energies are from the Fermi level, and states are counted down to −12 eV, or −17 for Hf 5d. A shell may have gaps between its marks, so its centre is a mean and needn't be a level. Weight in a distant band can pull a mark far out, and the centre too.", "Densities of states are of both spins, and are converged to about 5%, except beside narrow peaks and in dips. Those at the Fermi level are averaged over about 0.1 eV, so beside a steep edge they take in its tail.", "The rest of the states lies in shells that aren't named, such as most elements' outer s, or in no orbital, as between the atoms. Most metals' empty p shells aren't projected on, so their neighbours' counts and shares take in part of that weight.", "These states are calculated without spin–orbit coupling, which would split Hf 5d.", "The remaining notes are on the crystal's structure and ground state.", "r²SCAN puts the magnetic metals Cr, Fe and Co too low in energy beside many of their compounds, so one that has been made can seem unstable, most of all where that element is among its competing phases.", "r²SCAN can give a metal moments that are too large, or that the real one lacks, and can choose the wrong order."], "structure": {"cell": {"a": 3.16, "c": 15.821}, "sites": [["Hf", "1a", 0, 0, 0], ["Hf", "2g", 0, 0, 0.2009], ["Hf", "2g", 0, 0, 0.403], ["Mn", "1d", 0.5, 0.5, 0.5], ["Co", "2h", 0.5, 0.5, 0.0999], ["Co", "2h", 0.5, 0.5, 0.2989]], "relaxed_in": "r²SCAN", "starting_structure": "a calculated one from the Alexandria database"}, "values": {"filled_shells": {"Hf 5d": {"electrons_per_atom": 3.2, "centre_eV": -2.46, "lower_mark_eV": -4.4, "upper_mark_eV": -0.8}, "Mn 3d": {"electrons_per_atom": 6.0, "centre_eV": -1.17, "lower_mark_eV": -2.7, "upper_mark_eV": -0.4}, "Co 3d": {"electrons_per_atom": 7.8, "centre_eV": -2.42, "lower_mark_eV": -3.8, "upper_mark_eV": -1.3}}, "states_at_the_fermi_level_per_eV_per_atom": 0.45, "mean_states_per_eV_per_atom_in_ranges_from_the_fermi_level": {"−1.5 to 0 eV": 1.02, "−0.3 to 0 eV": 0.48, "0 to 0.3 eV": 0.44, "0 to 1.5 eV": 0.72}, "shares_at_the_fermi_level_percent": {"Hf 5d": 46, "Mn 3d": 17, "Co 3d": 16, "the rest": 20}, "states_at_the_fermi_level_per_eV_per_atom_of_its_element": {"Hf 5d": 0.42, "Mn 3d": 0.79, "Co 3d": 0.18}}, "ground_state": {"method": "r²SCAN", "program": "our DFT code", "energy_above_hull_meV_per_atom": 27, "magnetic_order": "ferrimagnetic"}, "notes_on_the_results": {"notes": ["Within 1.5 eV of the Fermi level the density of states, per eV and atom and averaged over about 0.1 eV, is highest (2.09) at the lower end of that range. Within 1.5 eV of the Fermi level it is lowest (0.43) at +0.25 eV."]}, "run_times": {"this_property": ["Our DFT code, r²SCAN single point with density of states (10 atoms, 363 k-points, 2,205-point k-mesh for the density of states, spin-polarised): 58 s on 16 vCPUs (AMD EPYC)."]}}